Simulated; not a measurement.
{"material": "amorphous Al₆₆Si₂₅Sc₉ oxide", "family": "silicate, aluminate and oxynitride glasses", "design": {"Al": 66, "Mg": 0, "Sr": 0, "La": 0, "Y": 0, "Sc": 9, "Ta": 0, "Ti": 0, "nitrogen": 0}, "nominal_atomic_percent": {"Al": 25.14, "Si": 9.52, "Sc": 3.43, "O": 61.91}, "method": "A learned potential (a NEP fitted to r²SCAN) cooled 16 melts of about 399 atoms from 3468 K at 7 K/ps in LAMMPS. Anions were kept from pairing in the melts, and any percentage of N in the name is of the anions. The densities and neighbours are the potential's, at 300 K, over the 16 that stayed amorphous. The mean coordination counts the anions around a cation, which lie within 2.4 Å of Al, 2.75 Å of Sc and 2.1 Å of Si. The neighbours are counted in the same way. The rest are means over small cells, which the potential quenched faster. r²SCAN in the DFT code relaxed the atoms without spin, in a cell whose volume the potential had set, and HSE06 was run on the result. A gap lies between a cell's highest filled and lowest empty levels at Γ, so tail and defect states count. The formation energy is from the elements' crystals and O₂ and N₂ molecules, with no correction. The quench is many orders of magnitude faster than any real melt's, and the glass has no hydrogen or pores, so a deposited film may be denser or lighter. This composition may crystallise or unmix when it is really melted.", "check_against_measurements": {"summary": "This method's density was compared with 56 measurements on bulk silicate, aluminate and oxynitride glasses, of which 23 were new after the potential's last refit. It was 4% low on average and 11% low at worst, in the only glass with Ta, and a change between two glasses was off by 3.7% (root mean square). Only one glass had Ti, and every one with nitrogen also had Mg, Sr, Sc, Y or La. The number density is the same quantity over the known mean mass, so it has the same errors. No deposited film was compared, and nor was any gap, formation energy or coordination number.", "properties": {"density": {"bar": "met", "least_change_taken_as_resolved": "8%"}, "number density": {"bar": "met", "least_change_taken_as_resolved": "8%"}}}, "density_g_per_cm3": {"mean": 2.809, "standard_error": 0.013}, "atoms_per_nm3": {"mean": 80.914, "standard_error": 0.361}, "mean_coordination": {"mean": 4.438, "standard_error": 0.011}, "formation_energy_ev_per_atom": {"mean": -3.112, "standard_error": 0.005}, "r2scan_gap_ev": {"mean": 4.422, "standard_error": 0.114}, "hse06_gap_ev": {"mean": 5.621, "standard_error": 0.089}, "each_glass_density_g_per_cm3": [2.822, 2.755, 2.854, 2.847, 2.872, 2.757, 2.883, 2.828, 2.841, 2.755, 2.71, 2.754, 2.828, 2.834, 2.773, 2.827], "neighbours": {"Al": {"O": {"number": 4.409, "distance_angstrom": 1.821}}, "Sc": {"O": {"number": 5.826, "distance_angstrom": 2.171}}, "Si": {"O": {"number": 4.016, "distance_angstrom": 1.634}}}, "small_cells": {"asked": 6, "relaxed": 6, "with_hse06": 6, "whose_relaxation_ended_early": 0, "with_crystalline_order": 0}, "run_times": ["a learned potential's quench at 7 K/ps in LAMMPS, 4 melts to a run, 4 runs (399 atoms): 3,698 to 4,559 s each on 4 vCPUs (AMD EPYC).", "a learned potential's quench of 6 small cells in LAMMPS (79 atoms): 284 s on 4 vCPUs (AMD EPYC).", "r²SCAN relaxation, 6 runs (79 to 81 atoms): 20 to 31 s each on 16 vCPUs (AMD EPYC).", "r²SCAN single point, 6 runs (79 to 81 atoms): 6 to 9 s each on 16 vCPUs (AMD EPYC, Intel Xeon).", "HSE06 single point, 6 runs (79 to 81 atoms): 11 to 20 s each on 16 vCPUs (AMD EPYC)."]}